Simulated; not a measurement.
{"formula": "BaSe2F10", "space_group": "C2/c", "property": "spin–orbit splittings at the band edges", "method": {"name": "r²SCAN with spin–orbit coupling", "program": "dft", "known_error": "In our tests on 11 semiconductors with no atom heavier than tellurium, r²SCAN's split-off energies were typically 5% under the measured ones (in Carrier and Wei, arXiv:cond-mat/0403409), while its gaps are usually too narrow, and its spin splittings have had only one test against measurement (Sakano et al., arXiv:1205.3005)."}, "notes": ["The bands, and so the gap, were made self-consistent with spin–orbit coupling, with no atom moved.", "The crystal has an inversion, which with time reversal keeps every level twofold, so no band's spins are split.", "Coordinates of k are in the reciprocal axes of the conventional cell.", "The remaining notes are on the crystal's structure and ground state.", "The gap of a halide in r²SCAN+rVV10 is typically 25 to 35% too narrow, by our tests."], "values": {"r²SCAN_gap_without_the_coupling_eV": 5.29, "r²SCAN_gap_with_the_coupling_eV": 5.27, "valence_top_at": "near k = (0.03, 0.09, −0.01)", "conduction_bottom_at": "near k = (0.98, 0.31, 0.02)", "valence_spin_splitting_meV": 0, "valence_spin_splitting_coefficient_α_eV_Å": 0, "conduction_spin_splitting_meV": 0, "conduction_spin_splitting_coefficient_α_eV_Å": 0}, "structure": {"cell": {"a": 16.616, "b": 4.703, "c": 10.054, "beta": 112.97}, "sites": [["Ba", "4e", 0, 0.0431, 0.25], ["Se", "8f", 0.1563, 0.4237, 0.5705], ["F", "8f", 0.058, 0.2469, 0.5496], ["F", "8f", 0.0783, 0.4422, 0.8786], ["F", "8f", 0.112, 0.2989, 0.1521], ["F", "8f", 0.1699, 0.0979, 0.4744], ["F", "8f", 0.1985, 0.2433, 0.7399]], "relaxed_in": "r²SCAN+rVV10", "starting_structure": "a guess, made by putting other elements into another crystal's structure, and relaxing or resizing it with learned potentials"}, "ground_state": {"method": "r²SCAN+rVV10", "program": "dft", "energy_above_hull_meV_per_atom": 0, "magnetic_order": "none"}, "notes_on_the_results": {"notes": ["Without the coupling, neither edge is a threefold level that lies clear of the other bands, so no split-off energy is given."]}, "run_times": {"this_property": ["r²SCAN single point (26 atoms, 36 k-points): 15 s on 4 vCPUs (AMD EPYC).", "r²SCAN single point (26 atoms, 108 k-points): 12 s on 16 vCPUs (AMD EPYC).", "r²SCAN single point with band energies, 3 runs (26 atoms, 36 k-points): from 9 s (bands at 15 k-points) to 17 s (bands at 66 k-points) on 16 vCPUs (AMD EPYC), summing to 37 s.", "r²SCAN+SOC single point with band energies (26 atoms, 36 k-points, with a search for the band edges over many further k-points): 29 s on 16 vCPUs (AMD EPYC).", "Together these used 22 vCPU-minutes."]}}